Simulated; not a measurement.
{"formula": "SrFeP2O7", "space_group": "P2_1/c", "property": "relaxed structure and formation energy", "method": {"name": "r²SCAN+U (U = 2.5 eV on Fe)", "program": "dft", "known_error": "On oxides and halides with a U in our tests, it missed measured formation enthalpies by 0.03 eV per atom and volumes by 1% on average. Its competing phases and elements may have used any of our builds. Put on one zero, their energies agreed within 0.13 meV per atom in nine of ten, but about one magnetic run in fifty ended in another state."}, "notes": ["A learned potential took the relaxation's first steps, and DFT finished it. No distortion of lower symmetry was looked for, except any that an order of spins or orbitals brings, so the crystal may be unstable against one.", "The hull is built from a list of measured and predicted phases of these elements, in the same method. Most of those were relaxed by a learned potential and then loosely by DFT, which in a few left the potential's cell as it was.", "The energies of the metals with a U, and of O₂, F₂ and Cl₂, each have a shift that is fitted to measured formation enthalpies.", "A label such as P1 counts that element's sites, in the structure's order.", "The formation energy is relative to fcc Sr (ferromagnetic in r²SCAN, unlike the real metal; the moments lower that metal by about 8 meV per Sr atom), Fe's fitted energy, black P (measured enthalpies usually start from red P or else from white P, which lies higher) and O₂'s fitted energy.", "Our list of phases has no other structure of this formula, so none was compared.", "In our tests on oxides, the gap in r²SCAN with a U missed measured ones by 0.5 eV on average, and was about as often too wide as too narrow.", "r²SCAN+U can choose the wrong magnetic order, or give one to a crystal that really has none."], "caution": "Some of these results are doubtful; see the notes after them.", "values": {"formation_energy_eV_per_atom": -2.691, "energy_above_hull_meV_per_atom": 0, "band_gap_eV": 3.47, "gap_is_direct": false, "least_direct_gap_eV": 3.48, "density_g_per_cm3": 3.73, "volume_Å3_per_atom": 12.86, "magnetic_order": "antiferromagnetic", "kind_of_order_is_decided_in_this_method": true, "net_moment_μB_per_formula_unit": 0.0, "dimensions_of_bonding": 3, "is_polar": false, "nearest_neighbours_Å": {"P–O": 1.51, "Fe–O": 1.99, "Sr–O": 2.54}, "neighbours": {"Sr": "8 O at 2.54 to 2.78 Å [1 more O at 3.29 Å]", "Fe": "5 O at 1.99 to 2.20 Å [distorted FeO₅ square pyramid]", "P1 and P2": "4 O at 1.51 to 1.61 Å", "O1, O2, O6 and O7": "1 P at 1.52 to 1.54 Å, 1 Fe at 1.99 to 2.13 Å (P–O–Fe 116 to 140°) and 1 Sr at 2.64 to 2.73 Å", "O3": "1 P at 1.53 Å, 1 Fe at 2.20 Å (P–O–Fe 111°) and 2 Sr at 2.56 and 2.78 Å", "O4": "1 P at 1.51 Å and 2 Sr at 2.54 and 2.56 Å", "O5": "2 P at 1.61 Å (127° apart)"}, "shortest_distances_of_other_pairs_Å": {"Sr–Fe": 3.65}, "lowest_mixture_of_other_formulas": [{"formula": "SrFe3(P2O7)2", "space_group": "P2_1/c", "share_of_atoms": 0.667, "formation_energy_eV_per_atom": -2.469, "structure_is_from": "the Materials Project"}, {"formula": "Sr2P2O7", "space_group": "Pnma", "share_of_atoms": 0.333, "formation_energy_eV_per_atom": -3.117, "structure_is_from": "the Materials Project"}], "energy_above_that_mixture_meV_per_atom": -6}, "structure": {"cell": {"a": 5.378, "b": 8.264, "c": 13.79, "beta": 112.6}, "sites": [["Sr", "4e", 0.0644, 0.161, 0.2782], ["Fe", "4e", 0.4262, 0.1498, 0.6055], ["P", "4e", 0.2056, 0.6995, 0.0188], ["P", "4e", 0.4129, 0.5366, 0.6644], ["O", "4e", 0.0615, 0.1687, 0.4703], ["O", "4e", 0.1985, 0.6839, 0.9078], ["O", "4e", 0.2819, 0.6197, 0.7318], ["O", "4e", 0.2857, 0.0602, 0.7943], ["O", "4e", 0.2865, 0.6144, 0.5489], ["O", "4e", 0.3266, 0.1397, 0.151], ["O", "4e", 0.4322, 0.5976, 0.0977]], "relaxed_in": "r²SCAN+U (U = 2.5 eV on Fe)", "before_relaxation": {"source": "a measured one from the Crystallography Open Database", "space_group": "P2_1/c", "cell": {"a": 5.37, "b": 8.268, "c": 13.75, "beta": 112.62}, "sites": [["Sr", "4e", 0.064, 0.1597, 0.2786], ["Fe", "4e", 0.4253, 0.1505, 0.6053], ["P", "4e", 0.2057, 0.6992, 0.0185], ["P", "4e", 0.4134, 0.5375, 0.6642], ["O", "4e", 0.0625, 0.1683, 0.4709], ["O", "4e", 0.1976, 0.6833, 0.907], ["O", "4e", 0.282, 0.6199, 0.7319], ["O", "4e", 0.2843, 0.0618, 0.7942], ["O", "4e", 0.2867, 0.6153, 0.5484], ["O", "4e", 0.3284, 0.1384, 0.1507], ["O", "4e", 0.4318, 0.5969, 0.0976]]}}, "measured": ["Measured at 291 K: a = 5.370 Å, b = 8.268 Å, c = 13.750 Å and β = 112.62° (Acta Crystallographica C, 1999; COD 2008328). The relaxed volume is 0.4% larger. In the measured cell, the relaxed fractional coordinates put every atom within 0.02 Å of its measured place."], "notes_on_the_results": {"notes": ["Through its 8 O, Sr shares edges with 2 Sr, 2 Fe and 1 P, and corners with 2 Fe and 6 P. Through its 5 O, Fe shares edges with 2 Sr, and corners with 2 Sr and 5 P. Through its 4 O, P1 shares corners with 3 Sr, 3 Fe and 1 P (P–O–P 127°). Through its 4 O, P2 shares an edge with 1 Sr, and corners with 3 Sr, 2 Fe and 1 P (P–O–P 127°).", "The relaxed crystal is itself among the listed phases, one from the Materials Project, and the Materials Project or the COD lists a sample in its space group.", "Occupations of the d shells' natural orbitals, out of 1 for each spin, with U = 2.5 eV on Fe: Fe, majority 1.00 × 3, 0.99 × 2 and minority 0.98, 0.12, 0.06, 0.04, 0.03.", "The electrons with a U may settle in several states, and this is the lowest that a search found in this cell.", "The band gap is indirect, from the zone-boundary point k = (0, 0.5, 0) to the zone-boundary point k = (0.5, 0.5, 0). The least direct gap lies at Γ. Here k is in the reciprocal axes of the conventional cell."]}, "run_times": {"relaxation_and_ground_state": ["The learned potential PET-OMat, first guess at the structure, which DFT may not use (44 atoms): 12 s on 4 vCPUs (Intel Xeon).", "r²SCAN+U single point, 25 runs: from 8 s (44 atoms, 24 k-points, light settings) to 2.8 min (44 atoms, 72 k-points, spin-polarised) on 16 vCPUs, summing to 14 min.", "r²SCAN+U search for the lowest filling of the orbitals, 2 runs (44 atoms, 6 k-points, spin-polarised, light settings): 72 s to 5.2 min each on 4 vCPUs (AMD EPYC).", "r²SCAN+U relaxation (44 atoms, 24 k-points, spin-polarised, 7 steps): 46 s on 16 vCPUs (AMD EPYC).", "r²SCAN+U single point with band energies, 2 runs (44 atoms, 72 k-points, spin-polarised): 2.0 min (bands at 39 k-points) and 2.8 min (bands at 52 k-points) on 16 vCPUs (AMD EPYC).", "Together these used 5.6 vCPU-hours."]}}